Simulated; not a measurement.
{"formula": "YFe2Co2", "space_group": "I4/mmm", "property": "optical response and colour of a metal", "method": {"name": "r²SCAN", "program": "dft", "known_error": "In our tests on 21 metals, its reflectance near 633 nm missed the measured one by 4 percentage points in the median, but by 19 to 28 in copper, TiN and AuAl₂, and in an earlier test by 38 in VN."}, "notes": ["The spectrum is that of independent particles, without local fields or spin–orbit coupling. The free electrons' damping isn't calculated, but taken as 0.1 eV. The transitions between bands are smeared by 0.1 eV, and their lifetimes, which would smooth peaks and dips, are left out.", "A reflectance is a flat surface's at normal incidence, and the colour is that of its mirror reflection in daylight. They and ε are means over polarisations. The film is free-standing and has that mean ε, and the sunlight is AM1.5G. The sphere is far smaller than the wavelength, and a value for a range is a mean over photon energy. The dip is the lowest clear local minimum from 390 to 750 nm, and its place is only rough.", "These are the figures of the magnetic order that is given, and can change much with that order. The plasma energy and colour can be far off if the moments are false.", "The lowest plasmon is taken as the first energy at which ε₁ rises through zero with an ε₂ under 2, or under 5 if that zero is sharp. The strongest peak of energy loss can lie far higher. Over 8 eV ε₁ often grazes zero, so the plasmon can be many eV wide, and another zero could have counted. Its energy hasn't been tested against measurement.", "The remaining notes are on the crystal's structure and ground state.", "r²SCAN puts the magnetic metals Cr, Fe and Co too low in energy beside many of their compounds, so one that has been made can seem unstable, most of all where that element is among its competing phases.", "r²SCAN can give a metal moments that are too large, or that the real one lacks, and can choose the wrong order."], "structure": {"cell": {"a": 3.926, "c": 9.807}, "sites": [["Y", "2a", 0, 0, 0], ["Fe", "4d", 0, 0.5, 0.25], ["Co", "4e", 0, 0, 0.3843]], "relaxed_in": "r²SCAN", "starting_structure": "a calculated one from the Alexandria database"}, "values": {"unscreened_plasma_energy_of_free_electrons_eV": 4.25, "least_unscreened_plasma_energy_over_polarisations_eV": 4.14, "polarisation_of_plasmon_and_onset": "none, as they are those of the mean ε", "lowest_plasmon_eV": 12.9, "interband_onset_eV": null, "reflectance_percent": {"450 nm": 52, "550 nm": 58, "633 nm": 57, "650 nm": 57}, "permittivity_at_633_nm": {"ε1": 1.0, "ε2": 26}, "dip_in_reflectance": {"wavelength_nm": 440, "reflectance_percent": 51}, "interband_ε2": {"0.5 eV": 39, "0.75 eV": 42, "1 eV": 29, "1.25 eV": 24, "1.5 eV": 23, "2 eV": 25, "3 eV": 15, "5 eV": 5.7}, "colour_CIELAB": {"L*": 80, "a*": -2, "b*": 5, "C*": 5}, "sunlight_absorbed_by_an_opaque_piece_percent": 42, "daylight_through_a_10_nm_film_percent": 20, "width_of_hyperbolic_range_eV": 0.0, "absorption_of_a_small_sphere_in_water_um2_per_um3": {"400 to 700 nm": 14, "700 to 1350 nm": 5.2}, "mean_interband_ε2_from_800_to_2500_nm": 32}, "ground_state": {"method": "r²SCAN", "program": "dft", "energy_above_hull_meV_per_atom": 137, "magnetic_order": "ferromagnetic"}, "notes_on_the_results": {"notes": ["The free electrons' plasma energy is 4.25 eV (4.1 across c and 4.4 along c). The mean ε₁ first rises through zero at 1.23 eV, but with an ε₂ of 26 that is too damped to count as a plasmon. The lowest zero that is sharp, or has little loss, is the plasmon at 12.90 eV. By axis, the lowest plasmons are: none under 8 eV (a zero at 1.27 eV is too damped) across c and 7.84 eV (a zero at 1.17 eV is too damped) along c.", "The mean ε₂ of the transitions between bands is already over 1 at 0.3 eV, the lowest energy that is looked at, so no onset is given. A clear window, in which it stays under 1 just above the plasmon, is looked for only where the plasmon lies under 5 eV.", "The absorption of a small sphere of it in water has no strong, clear peak between 0.5 and 5 eV, but rises to 93 μm² per μm³ by 5 eV. The sphere's plasmon needs ε₁ near −3.5 and a small ε₂.", "From 2.15 eV to 2.30 eV, ε₁ is negative for one polarisation and positive for another, and that is the widest of several such stretches. But to count as hyperbolic it has to be larger in size than ε₂ in both, and no such range is 0.05 eV wide. Within that stretch it comes nearest at 2.24 eV, where ε is −5.3 + 22i across c and 0.65 + 21i along c."]}, "run_times": {"this_property": ["r²SCAN single point with independent-particle optics (5 atoms, 1,125 k-points, 92 bands, k·p interpolation between the k-points, spin-polarised): 1.9 min on 4 vCPUs (AMD EPYC)."]}}